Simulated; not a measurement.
{"formula": "CuNbO3", "space_group": "P2_1/c", "property": "point defect", "of": {"defect": "Nb on Cu's site"}, "method": {"name": "HSE06 supercell at one k-point, with the atoms held where r²SCAN left them after a search in PBEsol, and corrected for its size", "program": "VASP 6.6.1, with our DFT code for the band gap and the permittivities, and pydefect 0.10.1 for the correction"}, "notes": ["Where Nb has a partly filled d or f shell, its levels are less sure, since its structures and spins come from semilocal functionals, and a hybrid too can misplace such a shell.", "Each charge's spin was chosen at a k-point that splits degenerate levels, and in PBEsol unless another came close there, so a higher one may be the true one. Only the nearest neighbours are listed, so longer bonds may be left out.", "The remaining notes are on the crystal's structure and ground state.", "A real form can lie above another if it is made at high pressure or temperature. DFT can also misrank two forms, as r²SCAN puts rutile above anatase, and hcp Co above bcc.", "r²SCAN binds monovalent Cu in oxides too weakly against divalent Cu and the metal, by about 0.1 eV for each Cu atom in our test against measurement. So it makes Cu₂O unstable against CuO and Cu, though the real one is stable.", "r²SCAN puts Cu's and Ag's filled d levels too high, so such a compound's gap is typically 0.8 to 1.5 eV too narrow, and can close."], "caution": "Some of these results are doubtful; see the notes after them.", "structure": {"cell": {"a": 5.65, "b": 5.115, "c": 7.685, "beta": 95.35}, "sites": [["Cu", "4e", 0.2403, 0.2303, 0.0025], ["Nb", "4e", 0.2584, 0.732, 0.2815], ["O", "4e", 0.0527, 0.0646, 0.8079], ["O", "4e", 0.247, 0.6215, 0.0056], ["O", "4e", 0.437, 0.0549, 0.1917]], "relaxed_in": "r²SCAN", "starting_structure": "a measured one from the Crystallography Open Database"}, "values": {"host_band_gap_eV": 1.82, "stable_charges": null, "transition_levels": [{"charges": "+4/+2", "above_valence_band_eV": 1.5, "below_conduction_band_eV": 0.32}, {"charges": "+2/+1", "above_valence_band_eV": null, "below_conduction_band_eV": null}, {"charges": "+1/0", "above_valence_band_eV": null, "below_conduction_band_eV": null}]}, "ground_state": {"method": "r²SCAN", "program": "our DFT code", "energy_above_hull_meV_per_atom": 73, "magnetic_order": "none"}, "notes_on_the_results": {"notes": ["Charges from +4 to +2 were calculated, in a supercell of 80 atoms whose images lie 10.2 Å apart. There, at one mean-value k-point, away from Γ, VASP relaxed 13 defect structures with PBEsol, and then, with r²SCAN, the best at each charge that the defect held. A relaxation stops, often at its first step in the second functional, once it is predicted to gain under 4 meV more in the first or 8 meV in the second, and that gain is counted. One that runs out of steps may have up to 50 meV left. The size correction (after Kumagai and Oba) uses a static permittivity of 35 to 54 by axis. Of two sites it is on the one that is lowest at a charge of +4, by 0.01 eV in PBEsol. Its other charges were started only there, and on another site its levels may differ.", "VASP then ran HSE06 on three of the defect's structures and on the perfect cell, with the atoms held. Those are the states that were stable in r²SCAN or might become so, with any other spin that lay lowest in PBEsol but that neither of the two could hold, and the hybrid hasn't tested any other charge. The valence-band top is the perfect cell's highest level, moved by r²SCAN's step from its k-point to the true top, and the gap of 1.8 eV is HSE06's by our DFT code.", "The study in r²SCAN has these doubts. Whether a charge more negative than +2 is stable isn't known, since that turns on an energy that this method can't give. The hybrid ran only on its structures, so a level beside a charge of +1 and 0 isn't settled here either.", "As the Fermi level rises through the gap, the defect's charge seems to go from +4 to +2, then +1, then 0. (+4/+2) lies 1.50 eV above the valence-band top and 0.32 eV below the conduction-band bottom. It takes more than one electron at once (negative U), and there the charge +3 lies 0.11 eV higher. (+2/+1) isn't settled: at a charge of +1, its electron might trap itself in so polar a crystal, and no distortion that would trap it was calculated. (+1/0) isn't settled: at a charge of +1, its electron might trap itself in so polar a crystal, and no distortion that would trap it was calculated. It isn't known whether the defect can turn negative.", "Counting from the valence-band top, the study from r²SCAN's energies, in the same gap, has (+4/+2) at 1.66 eV; (+2/+1) not settled; (+1/0) not settled. Not all of that study's levels are settled.", "At a charge of +4, it has 6 O at 1.93 to 2.16 Å, where Cu had 3 O at 1.94 to 2.00 Å, and lies 0.7 Å off the site. At a charge of +2, it has 6 O at 2.01 to 2.14 Å, where Cu had 3 O at 1.94 to 2.00 Å, and lies 0.9 Å off the site.", "At a charge of +2, HSE06 leaves a force of 0.9 eV/Å, net of any in the perfect cell, on an atom, so that state might gain up to some tenths of an eV by relaxing.", "The remaining notes are on the crystal's structure and ground state.", "The crystal's relaxation began in space group Pc with 20 atoms in the primitive cell, and ended within 0.03 Å of the higher symmetry of space group P2_1/c.", "Another structure of this formula, a measured one (COD 1530352) in space group C2/m, lies 41 meV per atom below the crystal."], "on_the_method": {"known_error": "This sort of defect wasn't checked systematically, but donors' levels deeper than 0.1 eV were 0.3 eV from measured ones on average, and anion vacancies' 0.5 eV."}}, "run_times": {"this_property": ["Our DFT code, r²SCAN single point (20 atoms, 48 k-points): 16 s on 4 vCPUs (Intel Xeon).", "Our DFT code, r²SCAN single point (20 atoms, 168 k-points): 8 s on 16 vCPUs (AMD EPYC).", "Our DFT code, HSE06 single point with band energies (20 atoms, 72 k-points, bands at 4 k-points): 2.9 min on 16 vCPUs (Intel Xeon).", "Our DFT code, r²SCAN single point with band energies (20 atoms, 80 k-points, bands at 4 k-points): 19 s on 4 vCPUs (Intel Xeon).", "Our DFT code, r²SCAN DFPT Γ-point phonons, permittivity and Born charges with their ground state (20 atoms, 96 k-points, further k-points of its own for the field's response): 1.9 min on 16 vCPUs (AMD EPYC).", "pydefect, finite-size charge corrections, 25 runs: 2 to 4 s each on 4 vCPUs (AMD EPYC), summing to 69 s.", "Its runs, timed or not, include those on the perfect crystal, and the semilocal search for the defect's structures."]}}